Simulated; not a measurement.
{"formula": "AgGaS2", "space_group": "I-42d", "property": "elastic stiffness", "method": {"name": "r²SCAN, from the stresses under strains of about 1% with the atoms relaxed, at 0 K", "program": "dft", "known_error": "In our tests of r²SCAN on semiconductors and insulators without moments, the bulk modulus was typically 6% from the measured one (167 crystals), and the shear modulus 4%, mostly too high (57)."}, "notes": ["The constants are the independent ones, in Voigt's notation, with x along a and y in the plane of a and b.", "The first three moduli are a polycrystal's, as Hill's means of Reuss's and Voigt's bounds, and they give the sound speeds and the Debye temperature. The hydrostatic bulk modulus is a single crystal's, in the limit of zero pressure. The minimum conductivity is Cahill's estimate of what vibrations alone would carry in the same solid fully disordered, at high temperature, and isn't the crystal's.", "An elastically stable crystal can still have unstable vibrations.", "The remaining notes are on the crystal's structure and ground state.", "r²SCAN puts Cu's and Ag's filled d levels too high, so such a compound's gap is typically 0.6 to 1.1 eV too narrow, and can close."], "values": {"bulk_modulus_GPa": 68.4, "shear_modulus_GPa": 20.2, "young_modulus_GPa": 55.2, "poisson_ratio": 0.37, "elastically_stable": true, "elastic_constants_GPa": {"C11": 90.2, "C12": 60.0, "C13": 59.5, "C33": 79.2, "C44": 24.0, "C66": 33.0}, "density_g_per_cm3": 4.66, "hydrostatic_bulk_modulus_GPa": 68.2, "bulk_modulus_bounds_GPa": [68.2, 68.6], "shear_modulus_bounds_GPa": [18.9, 21.6], "universal_anisotropy_index": 0.72, "bulk_over_shear_modulus": 3.38, "young_moduli_along_x_y_z_GPa": [40.4, 40.4, 32.1], "linear_compressibilities_along_x_y_z_per_TPa": [4.09, 4.09, 6.48], "longitudinal_sound_speed_km_per_s": 4.52, "transverse_sound_speed_km_per_s": 2.08, "mean_sound_speed_km_per_s": 2.35, "debye_temperature_K": 251, "minimum_lattice_thermal_conductivity_W_per_m_K": 0.62}, "measured": ["The measured bulk modulus is 60 ± 8 GPa, by high-pressure x-ray diffraction (Werner et al., Physical Review B, 1981).", "The measured Debye temperature is 255 K (quoted by Toher et al., arXiv:1407.7789, 2014).", "The measured elastic constants are C₁₁ = 86.5 GPa, C₁₂ = 56 GPa, C₁₃ = 59.6 GPa, C₃₃ = 75.1 GPa, C₄₄ = 24.9 GPa and C₆₆ = 31.4 GPa, a mean of published values (quoted by Romero et al., arXiv:1102.0819, 2011).", "Crystals usually soften as they warm, so a modulus that is measured at room temperature tends to lie below the true one at 0 K.", "Measured: C11 87.9 GPa (chalcopyrite, Brillouin scattering).", "Measured: C11 87.9 GPa (tetragonal, single crystal, 298 K).", "Measured: C11 86.5 GPa (chalcopyrite).", "Measured: C12 58.4 GPa (chalcopyrite, Brillouin scattering).", "Measured: C12 58.4 GPa (tetragonal, single crystal, 298 K).", "Measured: C13 59.6 GPa (average of published measurements).", "Measured: C13 59.2 GPa (chalcopyrite, Brillouin scattering).", "Measured: C13 59.2 GPa (tetragonal, single crystal, 298 K).", "Measured: C33 75.8 GPa (tetragonal, single crystal, 298 K).", "Measured: C33 75.8 GPa (chalcopyrite, Brillouin scattering).", "Measured: C44 24.1 GPa (tetragonal, single crystal, 298 K).", "Measured: C44 24.1 GPa (chalcopyrite, Brillouin scattering).", "Measured: C66 30.8 GPa (tetragonal, single crystal, 298 K).", "Measured: C66 30.8 GPa (chalcopyrite, Brillouin scattering).", "Measured: Debye temperature 255 K (T → 0 K).", "Measured: Debye temperature 255 K (single crystal).", "Measured: Debye temperature 255 K (T -> 0 K).", "Measured: Poisson's ratio 0.37.", "Measured: Young's modulus 52 GPa.", "Measured: bulk modulus 66.8 GPa.", "Measured: bulk modulus 60 GPa (isothermal, static compression).", "Measured: density 4.58 g/cm³.", "Measured: density 4.7 g/cm³ (chalcopyrite, 298 K).", "Measured: shear modulus 19 GPa."], "structure": {"cell": {"a": 5.758, "c": 10.384}, "sites": [["Ag", "4a", 0, 0, 0], ["Ga", "4b", 0, 0, 0.5], ["S", "8d", 0.2894, 0.25, 0.125]], "relaxed_in": "r²SCAN", "starting_structure": "a measured one from the Crystallography Open Database"}, "ground_state": {"method": "r²SCAN", "program": "dft", "energy_above_hull_meV_per_atom": 0, "magnetic_order": "none"}, "run_times": {"this_property": ["r²SCAN relaxation in a fixed cell for the elastic constants, 2 runs (8 atoms, 5×5×5 k-mesh): 66 s (6 steps) and 94 s (7 steps) on 16 vCPUs (Intel Xeon).", "r²SCAN relaxation in a fixed cell for the elastic constants, 3 runs (8 atoms, 5×5×5 k-mesh): from 37 s (2 steps) to 2.0 min (6 steps) on 4 vCPUs (Intel Xeon), summing to 4.6 min.", "Together these used 61 vCPU-minutes."]}}